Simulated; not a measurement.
{"formula": "Ni3Zn", "space_group": "Pmmn", "property": "magnetic ground state among collinear orders", "method": {"name": "r²SCAN", "program": "dft", "known_error": "On metals of V to Ni other than oxides and halides in our tests, it told rightly whether a magnet has a net moment or is an antiferromagnet in 82 of 96, made strong magnets' net moments 14% too large on average, and gave moments to 13 of 22 that have no magnetic order. Its competing phases and elements may have used any of our builds. Put on one zero, their energies agreed within 0.13 meV per atom in nine of ten, but about one magnetic run in fifty ended in another state."}, "notes": ["The moments are spins alone, and a site's is that within a sphere whose radius is about 0.4 of its atom's shortest bond.", "A label such as Ni1 counts that element's sites, in the structure's order.", "Moments that are too large can reverse the polarisation's sign, as they do in iron.", "In our tests r²SCAN made most magnetic metals' net moments too large, a few by over half. A weak moment can be several times too large, and even a large one may not be real."], "caution": "Some of these results are doubtful; see the notes after them.", "values": {"magnetic_order": "ferromagnetic", "kind_of_order_is_decided_in_this_method": true, "net_moment_μB_per_formula_unit": 1.48, "magnetisation_T": 0.39, "site_moments_μB": {"Ni1": 0.64, "Ni2": 0.51}, "spin_polarisation_at_fermi_level_percent": -64, "list_of_orders": [{"order": "parallel spins", "energy_meV_per_magnetic_atom": 0}, {"order": "spins opposed in none of the Ni1–Ni2 pairs at 2.46 Å, none at 2.49 Å, none of the Ni2–Ni2 pairs at 2.51 Å, all of the Ni1–Ni2 pairs at 2.52 Å and all of the Ni1–Ni1 pairs at 3.58 Å (0.4 μB on Ni)", "energy_meV_per_magnetic_atom": 19.6}, {"order": "spins opposed in none of the Ni1–Ni2 pairs at 2.46 Å, half at 2.49 Å, 1/3 of the Ni2–Ni2 pairs at 2.51 Å, none of the Ni1–Ni2 pairs at 2.52 Å and half of the Ni1–Ni1 pairs at 3.58 Å (0.4 μB on Ni)", "energy_meV_per_magnetic_atom": 23}, {"order": "spins opposed in all of the Ni1–Ni2 pairs at 2.46 Å, none at 2.49 Å, 2/3 of the Ni2–Ni2 pairs at 2.51 Å, none of the Ni1–Ni2 pairs at 2.52 Å and none of the Ni1–Ni1 pairs at 3.58 Å (0.3 μB on Ni)", "energy_meV_per_magnetic_atom": 29}]}, "structure": {"origin_choice": 2, "cell": {"a": 4.09, "b": 5.046, "c": 4.278}, "sites": [["Ni", "2a", 0.25, 0.25, 0.1771], ["Ni", "4e", 0.25, 0.501, 0.6696], ["Zn", "2b", 0.25, 0.75, 0.1696]], "relaxed_in": "r²SCAN", "starting_structure": "a calculated one from the Open Quantum Materials Database"}, "ground_state": {"method": "r²SCAN", "program": "dft", "energy_above_hull_meV_per_atom": 37}, "notes_on_the_results": {"notes": ["By their coarse meshes of k-points, the list's energies can be several meV off.", "The polarisation is averaged over about 0.1 eV, and is negative since it favours the minority spin.", "Another structure of this formula, one from the Materials Project in space group I4/mmm, lies 17 meV per atom below the crystal.", "This is the lowest state found from 18 collinear starts. The list's distances and energies, per Ni, are from rougher runs with fewer k-points, on the structure relaxed from parallel spins. With the two compared states relaxed and with the full k-points, the best other state lies 18.9 meV per Ni higher. The list leaves out further states, from +27 up."]}}